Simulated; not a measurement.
{"formula": "Ni4Zn", "space_group": "R-3m", "property": "optical response and colour of a metal", "method": {"name": "r²SCAN", "program": "dft", "known_error": "In our tests on 21 metals, its reflectance near 633 nm missed the measured one by 4 percentage points in the median, but by 19 to 28 in copper, TiN and AuAl₂, and in an earlier test by 38 in VN."}, "notes": ["The spectrum is that of independent particles, without local fields or spin–orbit coupling. The free electrons' damping isn't calculated, but taken as 0.1 eV. The transitions between bands are smeared by 0.1 eV, and their lifetimes, which would smooth peaks and dips, are left out.", "A reflectance is a flat surface's at normal incidence, and the colour is that of its mirror reflection in daylight. They and ε are means over polarisations. The film is free-standing and has that mean ε, and the sunlight is AM1.5G. The sphere is far smaller than the wavelength, and a value for a range is a mean over photon energy.", "These are the figures of the magnetic order that is given, and can change much with that order. The plasma energy and colour can be far off if the moments are false.", "The lowest plasmon is taken as the first energy at which ε₁ rises through zero with an ε₂ under 2, or under 5 if that zero is sharp. The strongest peak of energy loss can lie far higher. Over 8 eV ε₁ often grazes zero, so the plasmon can be many eV wide, and another zero could have counted. Its energy hasn't been tested against measurement.", "The remaining notes are on the crystal's structure and ground state.", "Another structure of this formula, one from Alexandria in space group I4/m, lies 56 meV per atom below the crystal.", "r²SCAN can give a metal moments that are too large, or that the real one lacks, and can choose the wrong order."], "caution": "The crystal's structure or ground state is in some doubt; see the notes after the results.", "values": {"unscreened_plasma_energy_of_free_electrons_eV": 5.06, "least_unscreened_plasma_energy_over_polarisations_eV": 4.08, "polarisation_of_plasmon_and_onset": "across c", "lowest_plasmon_eV": 11.49, "interband_onset_eV": null, "reflectance_percent": {"450 nm": 64, "550 nm": 67, "633 nm": 68, "650 nm": 68}, "permittivity_at_633_nm": {"ε1": -12, "ε2": 21}, "interband_ε2": {"0.5 eV": 106, "0.75 eV": 52, "1 eV": 44, "1.25 eV": 40, "1.5 eV": 30, "2 eV": 21, "3 eV": 9.9, "5 eV": 7.9}, "plasmonic_quality_−ε1/ε2_at_633_nm": 0.58, "colour_CIELAB": {"L*": 86, "a*": -1, "b*": 3, "C*": 3}, "sunlight_absorbed_by_an_opaque_piece_percent": 29, "daylight_through_a_10_nm_film_percent": 21, "width_of_hyperbolic_range_eV": 0.0, "absorption_of_a_small_sphere_in_water_um2_per_um3": {"400 to 700 nm": 16, "700 to 1350 nm": 3.4}, "mean_interband_ε2_from_800_to_2500_nm": 48}, "structure": {"cell": {"a": 2.506, "c": 30.263}, "sites": [["Ni", "6c", 0, 0, 0.1993], ["Ni", "6c", 0, 0, 0.4018], ["Zn", "3a", 0, 0, 0]], "relaxed_in": "r²SCAN", "starting_structure": "a calculated one from the Alexandria database"}, "ground_state": {"method": "r²SCAN", "program": "dft", "energy_above_hull_meV_per_atom": 75, "magnetic_order": "antiferromagnetic", "kind_of_order_is_decided_in_this_method": false}, "notes_on_the_results": {"notes": ["The free electrons' plasma energy is 5.06 eV (5.5 across c and 4.1 along c). The plasmon is given for light polarised across c, where the crystal conducts best. With the transitions between bands, the lowest plasmon lies at 11.49 eV, where that polarisation's ε₁ rises through zero and ε₂, with the free electrons' part, is 1.8.", "Up to 8 eV, the mean ε₂ of the transitions between bands has a local peak of 8.8 at 5.2 eV. For light polarised across c, the ε₂ of the transitions between bands is already over 1 at 0.3 eV, the lowest energy that is looked at, so no onset is given. A clear window, in which it stays under 1 just above the plasmon, is looked for only where the plasmon lies under 5 eV.", "At 633 nm, depending on the polarisation, it reflects 66% across c and 72% along c, a contrast of 6 points.", "Between 0.5 and 5 eV, a small sphere of it in water absorbs with its most prominent peak at 4.36 eV, where its cross-section for each volume is 73 μm² per μm³ and ε is −2.4 + 4.5i for the polarisation that absorbs most. The sphere's plasmon needs ε₁ near −3.5 and a small ε₂.", "From 4.69 eV to 5.04 eV, ε₁ is negative for one polarisation and positive for another. But to count as hyperbolic it has to be larger in size than ε₂ in both, and no such range is 0.05 eV wide. Within that stretch it comes nearest at 4.81 eV, where ε is −0.63 + 7.2i across c and 0.53 + 5.9i along c.", "The remaining notes are on the crystal's structure and ground state.", "The magnetic order is undecided, since the lowest states are too close to rank with confidence."]}, "run_times": {"this_property": ["r²SCAN single point with independent-particle optics (10 atoms, 800 k-points, 167 bands, k·p interpolation between the k-points, spin-polarised): 88 s on 16 vCPUs (Intel Xeon)."]}}